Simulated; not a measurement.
{"formula": "Sr2Np2O7", "space_group": "P2_1/m", "property": "relaxed structure and formation energy", "method": {"name": "r²SCAN+U (U = 1 eV on Np)", "program": "dft", "known_error": "On 18 oxides and halides of Np and Pu in our tests, each left out of the fit of its elements' energies, it missed measured formation enthalpies by 0.04 eV per atom on average, but, partly against estimated enthalpies, it put some halides 0.05 to 0.27 too low."}, "notes": ["A learned potential took the relaxation's first steps, and DFT finished it. No distortion of lower symmetry was looked for, except any that an order of spins or orbitals brings, so the crystal may be unstable against one.", "The values with spin–orbit coupling rest on a further run, with no atom moved and the spins started along c. All the others leave it out.", "The hull is built from a list of measured and predicted phases of these elements, in the same method. Most of those were relaxed by a learned potential and then loosely by DFT, which in a few left the potential's cell as it was.", "The energies of the metals with a U, and of O₂, F₂ and Cl₂, each have a shift that is fitted to measured formation enthalpies.", "A label such as Sr1 counts that element's sites, in the structure's order.", "The formation energy is relative to fcc Sr (ferromagnetic in r²SCAN, unlike the real metal; the moments lower that metal by about 8 meV per Sr atom), Np's fitted energy and O₂'s fitted energy.", "Our list of phases has no other structure of this formula, so none was compared.", "The moments on neptunium are the spins alone, without the orbital moment, which opposes the spin and is usually as large or larger. The real moments on neptunium, and their order, may be quite different, or they may vanish.", "Neptunium has no stable isotope, so this crystal is radioactive.", "The formation energy isn't corrected for spin–orbit coupling.", "In our tests on NpO₂ and PuO₂, the gap in r²SCAN+U was 0.9 to 1.4 eV too narrow (against the measured gaps in McCleskey et al., J. Appl. Phys. 113, 013515, 2013).", "With spin–orbit coupling a gap in r²SCAN+U is usually too narrow, so it needn't be nearer the real one than the gap without.", "r²SCAN+U can choose the wrong magnetic order, or give one to a crystal that really has none."], "caution": "Some of these results are doubtful; see the notes after them.", "values": {"formation_energy_eV_per_atom": -3.383, "energy_above_hull_meV_per_atom": 0, "band_gap_eV": 1.47, "gap_is_direct": false, "least_direct_gap_eV": 1.63, "density_g_per_cm3": 7.39, "volume_Å3_per_atom": 15.55, "magnetic_order": "ferrimagnetic", "kind_of_order_is_decided_in_this_method": true, "net_moment_μB_per_formula_unit": 0.0, "band_gap_with_spin_orbit_eV": 1.35, "dimensions_of_bonding": 3, "is_polar": false, "nearest_neighbours_Å": {"Np–O": 1.94, "Sr–O": 2.49}, "neighbours": {"Sr1": "8 O at 2.54 to 2.81 Å", "Sr2": "7 O at 2.49 to 2.60 Å", "Np1": "6 O (2 at 2.00, 2 at 2.22 and 2 at 2.24 Å) [NpO₆ octahedron, uneven bonds, angles 77 to 103°]", "Np2": "7 O (2 at 1.94 to 1.98 and 5 at 2.23 to 2.62 Å, the nearest two 176° apart)", "O1, O3 and O4": "1 Np at 1.94 to 2.00 Å and 3 Sr at 2.49 to 2.63 Å", "O2": "3 Np (2 at 2.22 and 1 at 2.43 Å) and 1 Sr at 2.56 Å", "O5": "3 Np (1 at 2.23, 1 at 2.24 and 1 at 2.62 Å, the nearest two 139° apart) and 1 Sr at 2.81 Å"}, "shortest_distances_of_other_pairs_Å": {"Sr–Np": 3.67, "Np–Np": 3.85, "Sr–Sr": 3.9}, "lowest_mixture_of_other_formulas": [{"formula": "Sr5Np5O18", "space_group": "P-1", "share_of_atoms": 0.636, "formation_energy_eV_per_atom": -3.365, "structure_is_by_analogy": true}, {"formula": "Sr3NpO6", "space_group": "R-3", "share_of_atoms": 0.227, "formation_energy_eV_per_atom": -3.249, "structure_is_from": "Alexandria"}, {"formula": "NpO2", "space_group": "Fm-3m", "share_of_atoms": 0.136, "formation_energy_eV_per_atom": -3.662, "structure_is_from": "the Materials Project"}], "energy_above_that_mixture_meV_per_atom": -4}, "structure": {"cell": {"a": 6.57, "b": 7.988, "c": 6.976, "beta": 110.81}, "sites": [["Sr", "2a", 0, 0, 0], ["Sr", "2e", 0.0184, 0.25, 0.4868], ["Np", "2d", 0.5, 0, 0.5], ["Np", "2e", 0.4906, 0.25, 0.9683], ["O", "2e", 0.1744, 0.25, 0.8678], ["O", "2e", 0.4341, 0.25, 0.6039], ["O", "2e", 0.8131, 0.25, 0.0921], ["O", "4f", 0.1758, 0.5225, 0.397], ["O", "4f", 0.4537, 0.0444, 0.1706]], "relaxed_in": "r²SCAN+U (U = 1 eV on Np)", "before_relaxation": {"source": "a guess, made by putting other elements into another crystal's structure, and relaxing or resizing it with learned potentials", "space_group": "P2_1/m", "cell": {"a": 6.628, "b": 8.001, "c": 6.895, "beta": 110.4}, "sites": [["Sr", "2a", 0, 0, 0], ["Sr", "2e", 0.0205, 0.25, 0.488], ["Np", "2d", 0.5, 0, 0.5], ["Np", "2e", 0.4922, 0.25, 0.9709], ["O", "2e", 0.1773, 0.25, 0.8725], ["O", "2e", 0.4371, 0.25, 0.5974], ["O", "2e", 0.8135, 0.25, 0.0955], ["O", "4f", 0.1806, 0.5244, 0.4018], ["O", "4f", 0.4565, 0.0418, 0.1747]]}}, "notes_on_the_results": {"notes": ["Through its 8 O, Sr1 shares edges with 6 Sr and 6 Np. Through its 7 O, Sr2 shares edges with 6 Sr and 3 Np, and corners with 3 Np. Through its 6 O, Np1 shares edges with 4 Sr and 2 Np, and corners with 2 Sr and 4 Np (Np–O–Np 128 to 139°). Through its 7 O, Np2 shares edges with 5 Sr and 4 Np, and corners with 1 Sr and 2 Np.", "The relaxed crystal is itself among the listed phases, one built by analogy.", "Occupations of the f shells' natural orbitals, out of 1 for each spin, with U = 1 eV on Np: Np1, majority 0.99 × 2, 0.42, 0.20, 0.19, 0.09, 0.08 and minority 0.27, 0.16, 0.15, 0.08 × 2, 0.04, 0.00; Np2, majority 1.00, 0.99, 0.45, 0.18, 0.17, 0.09, 0.06 and minority 0.30, 0.14, 0.13, 0.09, 0.06, 0.03, 0.02. These 5f orbitals are found without spin–orbit coupling, which would mix them, so the real states are combinations of them.", "The electrons with a U may settle in several states, and this is the lowest that a search found in this cell.", "The band gap runs from the top of the valence bands at the zone-boundary point k = (0.5, 0, −0.5) in the spin of the positive moments to the bottom of the conduction bands at the zone-boundary point k = (0, 0, 0.5) in the other. The least direct gap within one spin lies at the zone-boundary point k = (0.5, 0, −0.5). Here k is in the reciprocal axes of the conventional cell."]}, "run_times": {"relaxation_and_ground_state": ["The learned potential PET-OMat, first guess at the structure, which DFT may not use (22 atoms): 12 s on 4 vCPUs (AMD EPYC).", "r²SCAN+U single point, 25 runs (spin-polarised): from 37 s (22 atoms, 36 k-points, light settings) to 16 min (44 atoms, 60 k-points) on 16 vCPUs, summing to 1.9 h.", "r²SCAN+U single point, 3 runs (22 atoms, light settings): from 39 s (36 k-points) to 4.8 min (16 k-points, spin-polarised) on 4 vCPUs (Intel Xeon), summing to 6.8 min.", "r²SCAN+U search for the lowest filling of the orbitals, 2 runs (22 atoms, 8 k-points, spin-polarised, light settings): 4.2 to 8.2 min each on 4 vCPUs (Intel Xeon).", "r²SCAN+U relaxation, 2 runs (spin-polarised): 6.2 min (22 atoms, 60 k-points, 10 steps) and 14 min (44 atoms, 18 k-points, 4 steps) on 16 vCPUs (Intel Xeon).", "r²SCAN+U relaxation, with its SCF unconverged (44 atoms, 18 k-points, spin-polarised): 2.3 min on 16 vCPUs (Intel Xeon).", "r²SCAN+U single point with band energies, 3 runs (22 atoms, spin-polarised): from 45 s (20 k-points, bands at 12 k-points) to 3.3 min (120 k-points, bands at 76 k-points) on 16 vCPUs (Intel Xeon), summing to 6.0 min.", "r²SCAN+U+SOC single point with band energies, 2 runs (22 atoms, 20 k-points): 4.4 min (bands at 12 k-points) and 24 min (with a search for the band edges over many further k-points) on 16 vCPUs (Intel Xeon).", "Together these used 47 vCPU-hours."]}}